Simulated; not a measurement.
{"formula": "Ba8SbP3Br4", "space_group": "R-3m", "property": "electric field gradients and quadrupole couplings", "method": {"name": "r²SCAN+rVV10", "program": "dft", "known_error": "In our tests on 74 crystals, 83 quadrupole couplings of various elements lay typically 10% from the measured ones, and within 25% four times in five, though small ones can be far off."}, "notes": ["The gradients are for atoms at rest. Vzz is the tensor's principal value of largest size. A coupling is the size of eQVzz/h, for the isotope's tabulated quadrupole moment Q (Stone, IAEA, INDC(NDS)-0833, 2021). A site's number counts its element's sites in the structure's order.", "Spin–orbit coupling is left out, which can move the gradients at and beside Sb. In our tests it moved some heavy elements' by next to nothing, and Bi's in Bi₂Se₃ by over half.", "The remaining notes are on the crystal's structure and ground state.", "The gap in r²SCAN+rVV10 is typically 20 to 30% too narrow, by our tests.", "With spin–orbit coupling a gap in r²SCAN+rVV10 is usually too narrow, so it needn't be nearer the real one than the gap without."], "values": {"sites": {"Ba1": {"Vzz_1e21_V_per_m2": 4.56, "asymmetry": 0.0, "isotope": "137Ba", "quadrupole_coupling_size_MHz": 26.0, "highest_NQR_line_MHz": 13.0}, "Ba2": {"Vzz_1e21_V_per_m2": 4.26, "asymmetry": 0.28, "isotope": "137Ba", "quadrupole_coupling_size_MHz": 24.3, "highest_NQR_line_MHz": 12.3}, "Sb": {"Vzz_1e21_V_per_m2": 5.27, "asymmetry": 0.0, "isotope": "121Sb", "quadrupole_coupling_size_MHz": 69.2, "highest_NQR_line_MHz": 20.8}, "P": {"Vzz_1e21_V_per_m2": 1.28, "asymmetry": 0.46}, "Br1": {"Vzz_1e21_V_per_m2": -1.42, "asymmetry": 0.0, "Vzz_axis": "along c", "isotope": "79Br", "quadrupole_coupling_size_MHz": 10.6, "highest_NQR_line_MHz": 5.31}, "Br2": {"Vzz_1e21_V_per_m2": -2.96, "asymmetry": 0.6, "Vzz_axis": "at 64° to its shortest bond (to Ba)", "isotope": "79Br", "quadrupole_coupling_size_MHz": 22.1, "highest_NQR_line_MHz": 11.7}}}, "structure": {"cell": {"a": 9.517, "c": 23.322}, "sites": [["Ba", "6c", 0, 0, 0.2613], ["Ba", "18h", 0.1606, 0.8394, 0.5931], ["Sb", "3a", 0, 0, 0], ["P", "9e", 0.5, 0, 0], ["Br", "3b", 0, 0, 0.5], ["Br", "9d", 0.5, 0, 0.5]], "relaxed_in": "r²SCAN+rVV10", "starting_structure": "a calculated one from the Alexandria database"}, "ground_state": {"method": "r²SCAN+rVV10", "program": "dft", "energy_above_hull_meV_per_atom": 20, "magnetic_order": "none"}, "notes_on_the_results": {"notes": ["By Löwdin's projections, Br1's p orbital along the axis of Vzz holds 1.79 electrons, and the two across it 1.81 each on average; Br2's p orbital along the axis of Vzz holds 1.81 electrons, and the two across it 1.81 each on average. These counts move charge from anions to cations, so they compare only between sites with like neighbours, and to about 0.03 electron. In our tests an imbalance of under 0.2 electron followed the gradient poorly."]}, "run_times": {"this_property": ["r²SCAN+rVV10 single point with electric field gradients (16 atoms, 4×4×4 k-mesh): 42 s on 4 vCPUs (Intel Xeon).", "r²SCAN+rVV10 single point (16 atoms, 4×4×4 k-mesh): 54 s on 4 vCPUs (Intel Xeon).", "Together these used 6.4 vCPU-minutes."]}}